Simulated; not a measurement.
{"fragment": "SiCl2CH2CHCH2", "formula": "SiC3H5Cl2", "face": "PtSi(011)", "about": "Part of a network of reactions for the thermal atomic layer deposition of PtSi on itself. The slab was cut from the crystal at rev-vdW-DF2's lattice (a = 5.657, b = 3.626, c = 5.967 Å), and is 8.2 Å thick, with its lowest 50% of atoms held and Si outermost. In rev-vdW-DF2 it had the lowest surface energy of 37 endings of 9 low-index faces that aren't polar, each in its smallest cell, at chemical potentials midway between those of the film's equilibria with its two neighbouring solids. In rev-vdW-DF2's tests of this slab with Cl, CO and an adatom, a finer k-mesh than the energies' moved an energy of adsorption by up to 0.02 eV (1.4%), and more held layers by 0.11 eV (9.7%), where the percentages are of those energies' mean size.", "method": "Plane-wave PAW DFT. rev-vdW-DF2 made the structures and vibrations, from starts that learned potentials proposed, and r²SCAN+rVV10, optB88-vdW and RPBE are single points on those structures. optB88-vdW is close kin to rev-vdW-DF2, so their agreement shows little, and RPBE has no dispersion, so it binds large fragments too weakly. A star marks what is adsorbed. Each fragment is alone in its cell on a clean face, where a film that grows is crowded and rough. Energies are electronic, with no zero-point energy unless they say so. The slab is Pt48Si48, with its lowest 48 atoms held, in a cell of 1.58 nm² by 25 Å, with a dipole correction. Its k-mesh is 2×2 shifted for structures and 2×2 shifted for energies, which are extrapolated from a Gaussian smearing of 0.2 eV. Each energy had a search for lower electronic states. rev-vdW-DF2's also tested for a magnet, and the other methods have spin only where it found one. Free molecules and solids were relaxed in rev-vdW-DF2 too, in cells and meshes of their own, and each method has one cutoff for them and the slab. Atoms count as bonded within 1.22 times the sum of their covalent radii plus 0.1 Å, and hollows of different stacking aren't told apart. Wavenumbers are with the slab held still, so by the reduced mass the stretch of a bond to one of its atoms is too low, by up to about half where that atom is much the lighter.", "search": "The learned potential PET-MAD relaxed 112 starts, which were made by docking it at random sites. It then tried 96 changes to the lowest. Another learned potential relaxed 144 more starts. DFT relaxed 5 of the proposed structures.", "known_errors": ["Against 9 binding energies of H, O and small molecules on Ru, Rh and Ir, derived from measurements, the mean absolute error was 0.33 eV (29% of the mean size) in rev-vdW-DF2, 0.49 (43%) in r²SCAN+rVV10, 0.33 (29%) in optB88-vdW and 0.29 (25%) in RPBE. In rev-vdW-DF2, all of them were too strong. RPBE's error is mostly that of NH₃ and two alkanes, which it binds too weakly or not at all. In rev-vdW-DF2, 7 differences between them of over 0.2 eV (0.61 on average) were 25% off, and 100% had the right sign. So rev-vdW-DF2 missed our pass mark (0.2 eV and 25%, with differences under 50% off and 85% right in sign). Trends between faces are barely tested. No measured case had a halogen, a precursor or a large ligand, or was on Mo or a compound.", "A random 75 early fragments were searched again, about three times as hard and from another seed. In rev-vdW-DF2 that found a state over 0.1 eV lower (3% of a mean formation energy) in 6 of them, by at most 0.8 eV. The larger ones among them had had about 50 to 65 starts on PET-MAD, where later ones have 112."], "first_starts_that_became_something_else_on_PET-MAD": {"SiClCH2CHCH2* + Cl*": 12, "SiCl2CH(CH2)2*": 1, "[Cl][Si]12([Cl])[CH2][CH]1[CH2]2*": 1, "CH2CHCH2* + SiCl2*": 1}, "formation_energy_eV": {"reaction": "3 CH4(g) + SiH4(g) + 2 HCl(g) → SiCl2CH2CHCH2* + 6.5 H2(g)", "rev-vdW-DF2": -0.86, "r²SCAN+rVV10": -0.91, "optB88-vdW": -0.88, "RPBE": 1.04, "range": "1.95 eV, 211% of their mean size (0.05 eV without RPBE)", "signs": "differ, but only by RPBE's"}, "in_rev-vdW-DF2": {"bonded": "C to 1 Si (×2); Si to 1 Pt; Cl to 1 Si", "bonds_to_the_slab_Å": {"C1–Si(s)": [1.94], "C4–Si(s)": [1.96], "Si9–Pt(s)": [2.36], "Cl11–Si(s)": [2.4]}, "own_bonds_Å": {"C1–C4": 1.57, "C4–C6": 1.54, "C6–Si9": 1.91, "Si9–Cl10": 2.09, "Si9–Cl11": 2.29}, "bader_charge_e": -1.07, "bader_charges_e": {"C1": -0.62, "C4": -0.56, "C6": -0.66, "Si9": 2.07, "Cl10": -0.74, "Cl11": -0.68}, "work_function_eV": {"clean": 5.07, "with_it": 4.64}, "d_band_centre_of_the_bonded_atoms_when_clean_eV": -3.52, "largest_move_of_a_slab_atom_Å": 0.28, "poses_and_their_eV_above_it_on_the_structures_mesh": [["C to 1 Si (×2); Si to 1 Pt; Cl to 1 Si", 0.0], ["C to 1 Si (×2); Si to 1 Pt; Cl to 1 Si", 0.03], ["C to 1 Si (×2); Si to 1 Pt", 0.11], ["C to 1 Si (×2); Si to 1 Si", 0.13], ["C to 1 Si (×2); Si to 1 Pt; Cl to 1 Si", 0.2]], "structure_Å": "C1 0.00 0.00 1.69; H2 0.03 -0.73 2.52; H3 -0.90 0.62 1.84; C4 1.28 0.91 1.75; H5 2.09 0.32 2.22; C6 1.07 2.20 2.57; H7 2.04 2.55 2.96; H8 0.42 2.04 3.44; Si9 0.51 3.71 1.54; Cl10 0.94 5.38 2.72; Cl11 -1.75 3.74 1.89; Si(s) -0.26 -0.92 0.00; Si(s) 1.93 1.37 -0.04; Pt(s) 1.28 3.67 -0.69; Si(s) -2.67 4.45 -0.21"}, "run_times": ["a search for a fragment's poses with the learned potential PET-MAD (107 atoms): 1,170 s on 16 vCPUs (Intel Xeon).", "relaxations with a learned potential, and not DFT (107 atoms): 22 s on one shared H100.", "rev-vdW-DF2 relaxation of a slab, 6 runs (96 to 107 atoms): 43 to 250 s each on 16 vCPUs (AMD EPYC).", "rev-vdW-DF2 single point on a slab, with a search for lower electronic states, 3 runs (96 to 107 atoms): 25 to 645 s each on 16 vCPUs (AMD EPYC).", "r²SCAN+rVV10 single point on a slab, with a search for lower electronic states, 2 runs (96 to 107 atoms): 137 to 521 s each on 16 vCPUs (AMD EPYC, Intel Xeon).", "optB88-vdW single point on a slab, with a search for lower electronic states, 2 runs (96 to 107 atoms): 42 to 360 s each on 16 vCPUs (AMD EPYC, Intel Xeon).", "RPBE single point on a slab, with a search for lower electronic states, 2 runs (96 to 107 atoms): 25 to 251 s each on 16 vCPUs (AMD EPYC, Intel Xeon).", "rev-vdW-DF2 force constants of an adsorbate by finite differences in the DFT code, 2 runs (107 atoms): 886 to 3,794 s each on 16 vCPUs (AMD EPYC, Intel Xeon)."]}